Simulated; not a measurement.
{"formula": "MgNb3Se6", "space_group": "P6_322", "property": "band gap", "method": {"name": "HSE06, without phonons or spin–orbit coupling", "program": "dft", "known_error": "In our tests HSE06 closed several narrow gaps, of up to 0.3 eV, and an optical one of 0.75 eV. A zero can also be false where the real crystal has a lower symmetry."}, "notes": ["The calculation keeps the crystal's symmetry, so it could miss a gap that needs orbitals or charges to order, or atoms to pair."], "structure": {"cell": {"a": 6.068, "c": 13.485}, "sites": [["Mg", "2c", "1/3", "2/3", 0.25], ["Nb", "2a", 0, 0, 0], ["Nb", "4f", "1/3", "2/3", 0.5003], ["Se", "12i", 0.0043, 0.3333, 0.8772]], "relaxed_in": "r²SCAN", "starting_structure": "a guess, made by putting other elements into another crystal's structure, and relaxing or resizing it with learned potentials"}, "values": {"band_gap_eV": 0.0}, "ground_state": {"method": "r²SCAN", "program": "dft", "energy_above_hull_meV_per_atom": 0, "band_gap_eV": 0.0, "magnetic_order": "none"}, "run_times": {"this_property": ["HSE06 single point with band energies (20 atoms, 50 k-points, bands at 5 k-points): 2.4 min on 16 vCPUs (AMD EPYC).", "HSE06 single point (20 atoms, 50 k-points): 45 s on 16 vCPUs (AMD EPYC).", "Together these used 50 vCPU-minutes."]}}